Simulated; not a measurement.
{"formula": "TlSe", "space_group": "I4/mcm", "property": "the elastic constants, and the bulk, shear and Young's moduli, in a hybrid", "method": {"name": "small strains in a hybrid, starting from the crystal as relaxed in B3LYP", "program": "dft", "run_in": "B3LYP", "in_general": "The crystal is strained slightly along each independent direction, in the hybrid that relaxed it and its own magnetic order. Each cell's atoms are relaxed on a coarse k-mesh, and r²SCAN's change of stress on a fine one corrects for that, except in a magnetic or correlated insulator, or where a strain nearly closes r²SCAN's gap. The moduli are Hill's means at 0 K. The DFT code relaxes the crystal and each strained cell's atoms, and gives the stresses. Our own scripts combine them and fit the constants."}, "structure": {"cell": {"a": 8.494, "c": 7.261}, "sites": [["Tl", "4a", 0, 0, 0.25], ["Tl", "4b", 0, 0.5, 0.25], ["Se", "8h", 0.1692, 0.6692, 0]], "relaxed_in": "B3LYP", "starting_structure": "a measured one from the Crystallography Open Database"}, "values": {"bulk_modulus_in_GPa": null, "shear_modulus_in_GPa": null, "Young's_modulus_in_GPa": null}, "notes_on_the_results": {"notes": ["There are no elastic constants in B3LYP. The strained cells are first relaxed in r²SCAN, from the hybrid's structure. There a strain of about 1% moves atoms by up to 0.42 Å, too far for the stresses to be taken as linear in it, and one cell gains 5 meV per atom by that. So in that functional, and at that lattice, the crystal is very soft along that motion, or unstable."]}, "run_times": {"this_calculation": ["r²SCAN relaxation in a fixed cell for the elastic constants, 5 runs (8 atoms, 192 k-points): from 24 s (4 steps) to 2.2 min (9 steps) on 16 vCPUs, summing to 5.5 min."]}}